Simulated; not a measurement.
{"formula": "Ba6N3Se", "space_group": "P2_1/m", "property": "band gap", "method": {"name": "HSE06, without phonons or spin–orbit coupling", "program": "dft", "known_error": "In our tests HSE06 left no gap in two magnets that are measured to have one of about 1 eV or more."}, "notes": ["The calculation keeps the crystal's symmetry, so it could miss a gap that needs orbitals or charges to order, or atoms to pair."], "caution": "The crystal's structure or ground state is in some doubt; see the notes after the results.", "structure": {"cell": {"a": 11.415, "b": 4.088, "c": 14.285, "beta": 107.14}, "sites": [["Ba", "2e", 0.0083, 0.25, 0.272], ["Ba", "2e", 0.1411, 0.25, 0.5512], ["Ba", "2e", 0.4566, 0.25, 0.2244], ["Ba", "2e", 0.6336, 0.25, 0.0722], ["Ba", "2e", 0.7086, 0.25, 0.6194], ["Ba", "2e", 0.8269, 0.25, 0.8991], ["N", "2e", 0.2276, 0.25, 0.2501], ["N", "2e", 0.5467, 0.25, 0.8907], ["N", "2e", 0.92, 0.25, 0.5765], ["Se", "2e", 0.1265, 0.25, 0.9098]], "relaxed_in": "r²SCAN+rVV10", "starting_structure": "a calculated one from the Alexandria database"}, "values": {"band_gap_eV": 0.0}, "ground_state": {"method": "r²SCAN+rVV10", "program": "dft", "energy_above_hull_meV_per_atom": 32, "band_gap_eV": 0.0, "magnetic_order": "ferromagnetic", "kind_of_order_is_decided_in_this_method": false}, "notes_on_the_results": {"notes": ["Neither spin has a gap at the Fermi level in HSE06.", "The remaining notes are on the crystal's structure and ground state.", "The magnetic order is undecided, since no order with opposed spins was tried. DFT often gives a metal weak moments that the real one lacks, so this one's may not be real."]}, "run_times": {"this_property": ["HSE06 single point with band energies (20 atoms, 30 k-points, bands at 10 k-points, spin-polarised): 71 s on 32 vCPUs (AMD EPYC)."]}}